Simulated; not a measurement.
{"formula": "Ba3CaSe4", "space_group": "Cmmm", "property": "dielectric response", "method": {"name": "r²SCAN perturbation theory for the field, and r²SCAN+rVV10 finite displacements for the vibrations, at 0 K", "program": "dft", "known_error": "In our tests against measurements, in r²SCAN, electronic permittivities of main-group and closed-shell compounds were typically 4% too high (65 crystals), and static ones under 20 were 4% off (85, mostly measured at room temperature)."}, "notes": ["The indices and the reflectance, at normal incidence, hold well below the gap and above the vibrations, and the polarisability is by Clausius and Mossotti's relation. A single permittivity is a mean over directions, and the single index and the reflectance follow from the mean electronic permittivity. The principal indices are listed lowest first, and the birefringence is their spread.", "Tensors have x along a and y in the plane of a and b, and a Born tensor is that of the atom at its site's listed position, with a row for each direction of the field. An element's sites are numbered in the structure's order.", "The listed frequencies are harmonic, at Γ and transverse, with each degenerate set given once. Stability away from Γ wasn't calculated.", "The remaining notes are on the crystal's structure and ground state.", "The gap in r²SCAN+rVV10 is typically 20 to 30% too narrow, by our tests."], "structure": {"cell": {"a": 9.125, "b": 12.893, "c": 4.561}, "sites": [["Ba", "2a", 0, 0, 0], ["Ba", "4f", 0.25, 0.25, 0.5], ["Ca", "2b", 0.5, 0, 0], ["Se", "4h", 0.2667, 0, 0.5], ["Se", "4i", 0, 0.2593, 0]], "relaxed_in": "r²SCAN+rVV10", "starting_structure": "a calculated one from the Alexandria database"}, "values": {"static_permittivity": 13.1, "electronic_permittivity": 4.92, "ionic_permittivity": 8.2, "refractive_index": 2.22, "principal_refractive_indices": [2.215, 2.218, 2.22], "birefringence": 0.005, "reflectance_below_the_gap": 0.143, "electronic_polarisability_Å3_per_formula_unit": 36.3, "static_permittivity_tensor": [[13.0, 0, 0], [0, 13.3, 0], [0, 0, 13.0]], "electronic_permittivity_tensor": [[4.93, 0, 0], [0, 4.92, 0], [0, 0, 4.91]], "born_charges_e": [{"site": "Ba1", "mean": 2.58, "tensor": [[2.65, 0, 0], [0, 2.59, 0], [0, 0, 2.5]]}, {"site": "Ba2", "mean": 2.53, "tensor": [[2.54, -0.12, 0], [-0.12, 2.52, 0], [0, 0, 2.53]]}, {"site": "Ca", "mean": 2.4, "tensor": [[2.33, 0, 0], [0, 2.42, 0], [0, 0, 2.46]]}, {"site": "Se1", "mean": -2.5, "tensor": [[-2.51, 0, 0], [0, -2.49, 0], [0, 0, -2.5]]}, {"site": "Se2", "mean": -2.52, "tensor": [[-2.51, 0, 0], [0, -2.53, 0], [0, 0, -2.51]]}], "infrared_active_frequencies_cm-1": [56, 56, 80, 84, 86, 92, 108, 116, 119, 136, 137, 144, 162, 174], "permittivity_that_each_adds": [0.1, 0.12, 0.06, 0.43, 0.56, 1.37, 1.35, 0.75, 1.2, 0.6, 0.84, 0.28, 0.35, 0.21], "other_optical_frequencies_cm-1": [86, 88, 90, 126, 129, 132, 154], "highest_polar_longitudinal_frequency_cm-1": 204}, "ground_state": {"method": "r²SCAN+rVV10", "program": "dft", "energy_above_hull_meV_per_atom": 47, "magnetic_order": "none"}, "notes_on_the_results": {"notes": ["Of the 8.20 that the ions add to the mean permittivity, 1.37 comes from the vibration at 92 cm⁻¹ (kinetic energy 72% Se and 28% Ba), 1.35 from that at 108 cm⁻¹ (57% Ba, 31% Se and 12% Ca) and 1.20 from that at 119 cm⁻¹ (76% Ca and 20% Se). The lowest vibration that adds 0.1 or more is at 56 cm⁻¹ (61% Ba and 39% Se), and adds 0.12. The polar vibrations' mean frequency, weighted by what each adds and taken over inverse squares, is 107 cm⁻¹.", "The lowest optical vibration's kinetic energy is 58% Ba and 40% Se, and the highest one's 77% Ca and 22% Ba.", "The structure's symmetry forbids piezoelectricity."]}, "run_times": {"this_property": ["r²SCAN+rVV10 finite-difference Γ-point phonons with their ground state (8 atoms, 54 k-points): 46 s on 16 vCPUs (Intel Xeon).", "r²SCAN DFPT permittivity and Born charges with their ground state (8 atoms, 54 k-points, further k-points of its own for the field's response): 17 s on 16 vCPUs (AMD EPYC).", "Together these used 17 vCPU-minutes."]}}